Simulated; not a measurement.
{"formula": "Ti4SiN2S", "space_group": "P-6m2", "property": "Bader charges", "method": {"name": "r²SCAN, with Bader's analysis of the density", "program": "our DFT code", "known_error": "In our tests on over 100 crystals, our DFT code's and VASP's mean charges of an element differed by 0.01 e in the median, and by about 0.3 e at most, in perchlorates, where our DFT code's match a calculation with all the electrons."}, "notes": ["Sites are numbered by element in the order of the structure's list, and are given only where an element's atoms differ by 0.05 e or more.", "A Bader charge is not an oxidation state: in a salt it's usually smaller, and in an alloy it also counts how the atoms share the space.", "Our own script averages the atoms' charges, and gives any maximum of the density on a bond between two like atoms of a non-metal or metalloid to those atoms.", "Electrons between the atoms, as in an electride, count as an atom's unless the density has a maximum there."], "values": {"mean_charges_e": {"Ti": 1.56, "Si": -1.14, "N": -1.9, "S": -1.32}, "charges_of_unlike_sites_e": {"Ti1": 1.61, "Ti2": 1.51}, "mean_basin_volumes_Å3": {"Ti": 8.9, "Si": 21.0, "N": 11.6, "S": 18.2}}, "structure": {"cell": {"a": 3.102, "c": 11.787}, "sites": [["Ti", "2g", 0, 0, 0.3546], ["Ti", "2h", "1/3", "2/3", 0.1674], ["Si", "1a", 0, 0, 0], ["N", "2i", "2/3", "1/3", 0.2609], ["S", "1d", "1/3", "2/3", 0.5]], "relaxed_in": "r²SCAN", "starting_structure": "a calculated one from the Open Quantum Materials Database"}, "ground_state": {"method": "r²SCAN", "program": "our DFT code", "energy_above_hull_meV_per_atom": 78, "magnetic_order": "none"}, "run_times": {"this_property": ["Our DFT code, r²SCAN single point with Bader charges (8 atoms, 1,280 k-points): 22 s on 4 vCPUs (AMD EPYC)."]}}